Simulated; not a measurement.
{"formula": "ThOSe", "space_group": "P4/nmm", "property": "a U for most anions' p and metals' d shells, and the gap", "method": {"name": "ACBN0, starting from the crystal as relaxed in r²SCAN", "program": "Octopus 16.4; Quantum ESPRESSO 7.5", "run_in": "PBEsol+U by ACBN0", "as_run": ["Octopus calculated a U, less its J, for each shell below, from its own orbitals and occupations by ACBN0, self-consistently in PBEsol, without spin or spin–orbit coupling and with no atom moved."], "in_general": "ACBN0 gives most anions' p shells and most metals' filled or filling d shells a U, from their Hartree–Fock energy, self-consistently in PBEsol without spin–orbit coupling. Its orbitals aren't orthogonalised, which can change gaps by 1 eV. A magnet starts from its ground state's order, and its orbitals' states aren't searched. On 67 crystals, four magnetic, our tests missed measured gaps by 0.5 eV on average, and by up to 2.4. Octopus calculates the U's and the bands, and Quantum ESPRESSO checks the gap with the same U's. Our own scripts read the gaps from them."}, "notes": ["Octopus calculated a U, less its J, for each shell below, from its own orbitals and occupations by ACBN0, self-consistently in PBEsol, without spin or spin–orbit coupling and with no atom moved.", "The band edges were sought on the k-mesh, and at the ground state's own edges and nearest valleys.", "The pseudopotential of Th was made with PBE."], "values": {"band_gap_by_ACBN0_in_eV": null, "mean_U_of_the_most_electronegative_anion's_p_shell_by_ACBN0_in_eV": null}, "structure": {"origin_choice": 2, "cell": {"a": 4.038, "c": 7.071}, "sites": [["Th", "2c", 0.25, 0.25, 0.1876], ["O", "2a", 0.75, 0.25, 0], ["Se", "2c", 0.25, 0.25, 0.6384]], "relaxed_in": "r²SCAN", "starting_structure": "a measured one from the Crystallography Open Database"}, "notes_on_the_results": {"notes": ["Warning: ACBN0 is not settled, since Quantum ESPRESSO, with the same U's, gives a gap of 1.17 eV, which is 0.2 eV from Octopus's result. So the values below may be far off, and don't count as results.", "Hubbard U: O 2p 4.58 and Se 4p 2.28 eV. No other shell gets one. A state counts towards a U by its share on that shell, so the U is smaller, often by half, where the shell's band mixes with another.", "Band gap: those U's give 1.41 eV. It is direct. In plain PBEsol, on the same structure, the gap is 0.95 eV.", "The norm-conserving pseudopotential of Th is in-house."]}, "run_times": {"this_calculation": ["Octopus, PBEsol ACBN0 self-consistent DFT+U ground state with a second run without U (6 atoms, 32 k-points, 24×24×42 real-space grid): 7.3 min on 16 vCPUs (Intel Xeon)."]}}